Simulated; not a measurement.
{"material": "amorphous SiO₂/largely crystalline HfO₂ with an oxide layer of 75% Ta and 25% Mg", "family": "dipole layers between amorphous silica and largely crystalline hafnia", "design": {"dopant": "Mg", "codopant": "Ta", "share": 75}, "added_cations_1e14_per_cm2": {"Mg": 1.81, "Ta": 5.44}, "method": "Learned potentials made this structure. NEP89 quenched the two films, and PET-MAD relaxed them, and then, with every mass set to 25 u, melted the middle of the stack at 5000 K, held it at 3200 K for 4.5 ps, cooled it to 1400 K in 9 ps and then to 100 K, and relaxed it. r²SCAN at 500 eV (PAW, Γ point, dipole correction) then relaxed it for up to 12 steps, towards 0.12 eV/Å. Atoms tagged 0 stayed where the potentials put them, and those tagged 2 moved as one body. The undoped stacks' and crystalline oxides' values were calculated beforehand in the DFT code, with the same PAW files. A threshold shift is the vacuum step of a blank, which is the same stack with a layer of HfO₂, less this stack's.", "check_against_measurements": "This method missed its check: for six elements, differences between mean shifts were 0.32 V off, where 0.25 was allowed and predicting no change gives 0.44. That supports a large change's direction, and not its size. The other quantities are unchecked.", "limits": "There is no silicon channel, gate metal or fixed charge, and the layer was put at the interface by hand. The potentials have no explicit long-range electrostatics. PET-MAD's energies favour large dipoles more than r²SCAN's do, so it probably exaggerates differences between layers. The slab's free faces can set its gap. The melt's height is fixed by an assumed volume for each oxide, which the added thickness mostly repeats.", "note": "This is one small glass. Its step scatters from glass to glass by 0.6 to 1.2 V, depending on the layer, so only the mean of many is a prediction. A state's shares are as the DFT code divides it among the atoms, and another division would give other shares.", "zero_of_the_shifts": "The blank only adds HfO₂ to HfO₂, which should shift nothing, yet its vacuum step lies 0.26 ± 0.05 V from that of the stack with no layer, for an unknown cause. So the zero of these shifts is unsure by about that much, and those from the blank were mostly more negative than the measured ones. This layer's mean shift is negative from the blank and positive from the stack with no layer, so the calculation doesn't show which way it moves a threshold.", "threshold_shift_of_all_cells_V": {"mean": -0.148, "standard_error": 0.067, "cells": 127, "mean_from_the_stack_with_no_layer": 0.116}, "r2SCAN": {"vacuum_step_hafnia_less_silica_eV": -1.025, "slab_gap_eV": 3.583, "highest_filled_state_shares": {"O": 0.95, "Si": 0.04, "Hf": 0.0, "Ta": 0.0, "Mg": 0.01}, "lowest_empty_state_shares": {"O": 0.35, "Si": 0.01, "Hf": 0.06, "Ta": 0.58, "Mg": 0.0}, "threshold_shift_V": -0.594, "largest_force_left_eV_per_angstrom": 0.089, "dopants": {"Mg": {"effective_coordination_number": 4.19, "oxygen_bond_angstrom": 2.057, "share_of_its_oxygens_on_Si": 0.5, "share_of_its_oxygens_on_Hf": 0.38}, "Ta": {"effective_coordination_number": 4.97, "oxygen_bond_angstrom": 1.932, "share_of_its_oxygens_on_Si": 0.36, "share_of_its_oxygens_on_Hf": 0.48}}, "Si_O_Si_bridges": 42, "oxygens_on_one_Si": 12, "O_O_bonds": 0}, "structure_from_the_learned_potentials": {"cell_angstrom": [10.5, 10.5, 30.0], "elements": "O O O O O O Si Si O Si Si O Si Si O O O Si O O O O O Si O Si O O O O O O Si O O Si Si Si O Si O O O O Si O O O Si O O Si Si Si O Si O O O Si O Si O O O Si O O O Si O O O Hf O Hf O O Hf O O O O O Hf Hf O O O O O O Hf O Hf O O O O Hf O O O O O O Hf Hf Hf Hf O O Hf O O O Hf Hf O O O Hf O O O Hf Hf Hf O Hf O O O Hf Hf O O Hf O O O O O Hf O O Ta O O Ta O Ta O Ta Ta Mg O Mg O O O O O O Ta O O O O", "tags": "0100101101011100000011111000011001011101100101010000111000100011111111112112211222121222121121121111222111121211222221222121222221211211121121111111111111111111111111111", "positions_angstrom": [[6.141, 8.973, 7.668], [8.737, 3.0, 14.893], [9.391, 1.949, 9.428], [10.166, 5.298, 6.622], [0.887, 7.635, 10.203], [6.963, 2.756, 8.78], [8.357, 3.191, 9.533], [1.645, 0.184, 14.028], [1.742, 6.793, 5.85], [4.919, 8.878, 10.738], [8.683, 5.002, 7.228], [8.656, 0.322, 11.456], [7.754, 4.246, 14.486], [3.857, 8.538, 13.456], [5.403, 3.307, 6.822], [3.148, 7.397, 8.026], [1.824, 9.548, 8.351], [3.17, 6.574, 6.622], [3.683, 3.306, 8.8], [4.172, 9.455, 9.417], [5.131, 8.777, 14.352], [8.227, 8.989, 13.231], [9.62, 5.841, 11.045], [2.969, 4.049, 10.114], [5.058, 7.312, 10.439], [0.199, 6.823, 6.372], [8.494, 9.266, 6.944], [4.538, 7.1, 5.894], [6.724, 8.22, 5.372], [2.495, 2.797, 10.996], [6.782, 0.65, 13.266], [7.877, 6.436, 7.006], [0.592, 8.653, 8.938], [1.666, 5.075, 10.01], [10.077, 9.801, 9.421], [9.025, 0.413, 9.888], [0.731, 6.152, 10.876], [3.462, 5.798, 16.119], [7.638, 0.006, 9.182], [8.279, 5.097, 11.599], [6.307, 3.632, 14.093], [3.407, 5.007, 6.874], [8.854, 4.558, 8.801], [1.243, 6.103, 12.422], [5.357, 8.448, 6.311], [6.619, 1.814, 16.077], [4.016, 9.436, 6.653], [3.567, 6.919, 13.19], [8.147, 7.855, 6.162], [7.968, 3.675, 6.542], [6.979, 1.038, 6.835], [7.304, 10.127, 7.656], [2.892, 2.64, 12.547], [5.405, 5.773, 10.282], [6.38, 9.436, 11.234], [4.506, 4.257, 7.789], [0.11, 7.644, 7.774], [5.345, 5.358, 8.702], [8.294, 5.126, 13.239], [3.329, 9.028, 8.101], [9.567, 7.525, 5.394], [6.842, 2.643, 7.17], [8.271, 3.539, 11.11], [0.122, 10.162, 13.8], [1.969, 1.422, 13.04], [7.465, 10.054, 12.256], [4.182, 4.866, 10.882], [7.583, 5.006, 15.925], [6.864, 5.639, 11.0], [2.485, 5.73, 13.392], [2.558, 9.364, 14.02], [9.69, 7.73, 17.785], [10.273, 3.597, 24.626], [3.286, 9.25, 19.41], [0.361, 8.05, 15.409], [10.271, 10.287, 23.1], [5.021, 9.169, 22.813], [6.785, 5.706, 20.964], [4.905, 6.429, 20.489], [5.021, 6.447, 22.614], [5.022, 3.917, 22.804], [6.769, 3.598, 24.623], [4.733, 2.422, 18.443], [8.521, 9.172, 22.807], [5.08, 1.577, 20.502], [6.771, 5.036, 23.094], [10.274, 6.403, 24.565], [10.269, 1.154, 24.577], [5.006, 0.079, 19.15], [1.52, 9.167, 22.808], [10.308, 5.216, 21.014], [3.232, 5.196, 20.888], [1.52, 7.695, 24.197], [3.264, 0.026, 20.988], [3.326, 3.934, 18.962], [8.522, 3.922, 22.811], [8.466, 0.136, 18.873], [3.571, 4.387, 16.902], [4.928, 5.169, 18.964], [6.73, 9.366, 19.083], [5.029, 1.196, 22.616], [8.521, 6.45, 22.611], [3.268, 8.843, 24.628], [6.794, 10.492, 20.93], [3.091, 7.707, 20.684], [1.461, 10.464, 19.291], [5.0, 0.842, 17.148], [1.521, 2.448, 24.202], [8.668, 6.381, 20.527], [5.02, 7.696, 24.2], [1.465, 5.041, 18.894], [1.77, 2.424, 18.552], [10.273, 5.034, 23.094], [3.272, 6.4, 24.569], [1.526, 6.444, 22.611], [10.269, 8.844, 24.624], [3.271, 10.281, 23.099], [10.117, 9.228, 19.312], [6.77, 6.404, 24.568], [6.772, 8.845, 24.626], [8.522, 1.202, 22.616], [1.511, 1.493, 20.557], [1.523, 3.915, 22.807], [8.15, 8.182, 19.797], [3.272, 3.595, 24.624], [3.272, 5.033, 23.094], [8.52, 7.7, 24.196], [5.023, 2.45, 24.198], [3.274, 1.153, 24.569], [8.414, 1.431, 20.46], [1.517, 1.195, 22.619], [5.148, 8.125, 19.439], [3.16, 10.4, 17.444], [6.771, 10.287, 23.101], [10.328, 3.75, 18.457], [10.373, 7.722, 20.68], [8.191, 7.718, 15.585], [8.522, 2.449, 24.203], [10.467, 2.304, 16.918], [10.157, 0.083, 20.981], [6.776, 1.155, 24.576], [10.203, 2.556, 20.112], [3.269, 2.591, 20.624], [1.466, 6.479, 20.448], [10.43, 5.533, 16.711], [6.79, 2.554, 20.528], [8.466, 6.41, 17.047], [1.675, 0.9, 15.474], [2.843, 6.994, 17.051], [5.645, 1.845, 14.132], [2.229, 5.783, 15.011], [8.554, 1.896, 16.43], [2.797, 4.129, 13.214], [9.331, 9.144, 14.775], [1.417, 0.83, 17.307], [6.002, 8.006, 15.862], [4.446, 2.178, 12.722], [5.769, 5.109, 17.206], [8.883, 5.314, 18.736], [6.824, 6.848, 17.694], [1.436, 7.992, 18.728], [4.968, 6.226, 15.781], [3.94, 9.179, 11.959], [6.187, 9.662, 17.125], [0.928, 7.13, 16.931], [4.322, 1.247, 15.268], [0.146, 10.031, 17.332], [8.356, 2.801, 18.049], [8.688, 0.084, 15.752]]}, "structure_after_r2SCAN": {"cell_angstrom": [10.5, 10.5, 30.0], "elements": "O O O O O O Si Si O Si Si O Si Si O O O Si O O O O O Si O Si O O O O O O Si O O Si Si Si O Si O O O O Si O O O Si O O Si Si Si O Si O O O Si O Si O O O Si O O O Si O O O Hf O Hf O O Hf O O O O O Hf Hf O O O O O O Hf O Hf O O O O Hf O O O O O O Hf Hf Hf Hf O O Hf O O O Hf Hf O O O Hf O O O Hf Hf Hf O Hf O O O Hf Hf O O Hf O O O O O Hf O O Ta O O Ta O Ta O Ta Ta Mg O Mg O O O O O O Ta O O O O", "tags": "0100101101011100000011111000011001011101100101010000111000100011111111112112211222121222121121121111222111121211222221222121222221211211121121111111111111111111111111111", "positions_angstrom": [[6.141, 8.973, 7.668], [8.485, 2.958, 14.943], [9.391, 1.949, 9.428], [10.166, 5.298, 6.622], [0.84, 7.613, 10.196], [6.963, 2.756, 8.78], [8.354, 3.189, 9.532], [1.497, 0.181, 14.058], [1.742, 6.793, 5.85], [4.866, 8.864, 10.757], [8.683, 5.002, 7.228], [8.609, 0.314, 11.457], [7.535, 4.212, 14.492], [3.725, 8.525, 13.461], [5.403, 3.307, 6.822], [3.148, 7.397, 8.026], [1.824, 9.548, 8.351], [3.17, 6.574, 6.622], [3.683, 3.306, 8.8], [4.172, 9.455, 9.417], [5.001, 8.756, 14.356], [8.112, 8.973, 13.225], [9.552, 5.817, 11.066], [2.92, 4.035, 10.101], [5.014, 7.301, 10.453], [0.199, 6.823, 6.372], [8.494, 9.266, 6.944], [4.538, 7.1, 5.894], [6.724, 8.22, 5.372], [2.424, 2.789, 10.984], [6.683, 0.661, 13.243], [7.877, 6.436, 7.006], [0.592, 8.653, 8.938], [1.608, 5.055, 9.978], [10.077, 9.801, 9.421], [9.021, 0.411, 9.897], [0.664, 6.122, 10.853], [3.188, 5.758, 16.145], [7.638, 0.006, 9.182], [8.212, 5.067, 11.618], [6.093, 3.598, 14.08], [3.407, 5.007, 6.874], [8.854, 4.558, 8.801], [1.169, 6.054, 12.39], [5.357, 8.448, 6.311], [6.345, 1.837, 16.127], [4.016, 9.436, 6.653], [3.441, 6.905, 13.221], [8.147, 7.855, 6.162], [7.968, 3.675, 6.542], [6.979, 1.038, 6.835], [7.304, 10.127, 7.656], [2.778, 2.607, 12.544], [5.358, 5.763, 10.287], [6.318, 9.442, 11.23], [4.506, 4.257, 7.789], [0.11, 7.644, 7.774], [5.345, 5.358, 8.702], [8.157, 5.059, 13.257], [3.329, 9.028, 8.101], [9.567, 7.525, 5.394], [6.842, 2.643, 7.17], [8.228, 3.52, 11.106], [-0.024, 10.137, 13.847], [1.819, 1.418, 13.057], [7.395, 10.069, 12.253], [4.124, 4.862, 10.871], [7.33, 5.023, 15.897], [6.809, 5.616, 11.005], [2.379, 5.693, 13.392], [2.431, 9.372, 14.017], [9.421, 7.7, 17.835], [9.922, 3.618, 24.652], [2.967, 9.256, 19.444], [0.156, 8.019, 15.47], [9.92, 10.308, 23.126], [4.671, 9.19, 22.839], [6.443, 5.725, 20.99], [4.568, 6.439, 20.517], [4.67, 6.468, 22.64], [4.671, 3.938, 22.83], [6.418, 3.619, 24.649], [4.405, 2.421, 18.468], [8.17, 9.193, 22.834], [4.754, 1.586, 20.529], [6.42, 5.057, 23.12], [9.923, 6.424, 24.592], [9.918, 1.175, 24.603], [4.684, 0.084, 19.18], [1.169, 9.188, 22.835], [9.968, 5.237, 21.036], [2.891, 5.212, 20.911], [1.17, 7.716, 24.224], [2.912, 0.044, 21.01], [3.002, 3.947, 18.99], [8.171, 3.943, 22.838], [8.136, 0.164, 18.866], [3.256, 4.347, 16.933], [4.603, 5.18, 18.992], [6.402, 9.376, 19.113], [4.678, 1.217, 22.642], [8.17, 6.471, 22.637], [2.917, 8.864, 24.654], [6.465, 10.499, 20.952], [2.768, 7.728, 20.727], [1.118, 10.492, 19.3], [4.685, 0.841, 17.161], [1.17, 2.469, 24.228], [8.325, 6.394, 20.546], [4.67, 7.717, 24.226], [1.134, 5.084, 18.906], [1.447, 2.444, 18.591], [9.922, 5.055, 23.12], [2.921, 6.422, 24.596], [1.175, 6.466, 22.638], [9.919, 8.866, 24.651], [2.92, 10.302, 23.126], [9.79, 9.244, 19.322], [6.42, 6.425, 24.595], [6.421, 8.866, 24.652], [8.171, 1.223, 22.643], [1.196, 1.508, 20.584], [1.172, 3.936, 22.834], [7.825, 8.196, 19.811], [2.922, 3.616, 24.651], [2.921, 5.054, 23.121], [8.169, 7.721, 24.222], [4.672, 2.471, 24.225], [2.923, 1.174, 24.595], [8.09, 1.437, 20.492], [1.166, 1.216, 22.645], [4.825, 8.124, 19.457], [2.85, 10.413, 17.484], [6.421, 10.309, 23.127], [9.997, 3.759, 18.497], [10.045, 7.737, 20.679], [7.969, 7.746, 15.618], [8.171, 2.47, 24.229], [10.174, 2.306, 16.95], [9.806, 0.08, 20.999], [6.425, 1.176, 24.603], [9.876, 2.561, 20.15], [2.946, 2.609, 20.659], [1.137, 6.5, 20.482], [10.117, 5.507, 16.719], [6.464, 2.555, 20.554], [8.186, 6.409, 17.045], [1.458, 0.907, 15.506], [2.558, 6.933, 17.095], [5.486, 1.784, 14.142], [2.021, 5.734, 14.984], [8.274, 1.873, 16.487], [2.727, 4.098, 13.213], [9.148, 9.15, 14.808], [1.106, 0.842, 17.332], [5.76, 7.981, 15.915], [4.314, 2.094, 12.71], [5.5, 5.076, 17.256], [8.554, 5.327, 18.758], [6.532, 6.844, 17.682], [1.159, 8.026, 18.756], [4.696, 6.19, 15.83], [3.852, 9.145, 11.956], [5.868, 9.672, 17.153], [0.648, 7.088, 17.0], [4.121, 1.158, 15.23], [-0.175, 10.042, 17.321], [8.059, 2.838, 18.077], [8.409, 0.09, 15.707]]}, "run_times": ["melt and quench of 2 cells with the learned potential PET-MAD, 64 runs (169 atoms): 2,224 to 4,476 s each on 4 vCPUs (AMD EPYC, Intel Xeon).", "r²SCAN relaxation, 128 runs (169 atoms): 119 to 1,225 s each on 16 vCPUs (AMD EPYC, Intel Xeon).", "HSE06 single point, 4 runs (169 atoms): 440 to 830 s each on 16 vCPUs (AMD EPYC, Intel Xeon)."]}